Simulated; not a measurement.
{"reaction": "ZnCl2(NH2Me) → ZnCl2 + MeNH2", "what": "Loss of NH2Me from dichloro(methylamine)zinc as a neutral molecule, in the gas", "ligands": {"NH2Me": "methylamine"}, "about": "Each species is calculated as one uncharged molecule in vacuum, in its lowest form found, whatever its form in a real solid, liquid or vapour. Molecules are chosen to fill series, and some have never been made.", "series": ["Loss of NH2Me from MCl2(NH2Me) as a neutral molecule, in the gas", "Loss of L from ZnCl2L as a neutral molecule, in the gas", "Loss of NH2Me from Zn(NH2Me)Z2 as a neutral molecule, in the gas"], "method": {"program": "The DFT code, in Gaussian basis sets, with all electrons and scalar relativity (X2C).", "structures": "Shapes, conformers and spins were searched with the learned potential OrbMol-v2. The lowest few of each spin were then relaxed in PBE0-D3(BJ), which also gave the harmonic vibrations. That used x2c-TZVPPall on C and H, and the energies' basis on other atoms.", "energies": "Single points on those structures, each with a search for lower electronic states, in x2c-TZVPPall (quadruple zeta from K on) with added diffuse functions, and with no counterpoise correction. Open shells are unrestricted, and so is a singlet where that lowers it. Each species has the spin that is lowest in ωB97M-V, which is the main method. ωB97M(2) is a double hybrid.", "CCSD(T)": "On restricted Hartree–Fock orbitals, in x2c-TZVPPall, plus MP2's change on going to x2c-QZVPPall with added diffuse functions. Hf to Hg instead have cc-pwCVTZ-PP and cc-pwCVQZ-PP, with core potentials. The valence is correlated, with any shells just under it, and the rest is frozen. It isn't extrapolated to a complete basis.", "thermal_terms": "An ideal gas at 1 bar, of rigid rotors with PBE0-D3(BJ)'s unscaled harmonic vibrations. The entropy of modes under about 100 cm⁻¹ is damped by Grimme's formula. Only one conformer counts, so entropies and free energies of floppy molecules are rough. All the methods share these terms, and the spin–orbit shift.", "charges_and_bond_orders": "Intrinsic charges and spin populations come from the DFT code's own form of intrinsic atomic orbitals, and bond orders are Wiberg–Mayer indices in similar orbitals.", "spin_orbit_coupling": "Only degenerate radicals' first-order lowering is counted, from their PBE0 orbitals, or for a free atom from the DFT code's built-in PBE atom."}, "check_against_measurements": "This reaction counts as unchecked, as the check had too few cases like it. On 25 measured binding enthalpies of neutral ligands (mostly CO on transition metals, and amines and ethers on group 13), ωB97M-V is off by a mean of 13 kJ/mol (12%), and misses the marks that were set beforehand.", "check_of_the_search": "Of 139 random reactions that were searched again, with 2.5 times the effort and other random starts, 0 of 263 species and 2 of 32 saddles came out over 4 kJ/mol lower. The largest fall in a barrier was 41 kJ/mol (13%). The reaction enthalpies moved by a mean of 0.1 kJ/mol (0.04%). That leaves out 1 whose repeat hadn't ended.", "products_less_reactants": {"enthalpy_at_298_K_kJ_per_mol": {"ωB97M-V": 94.1, "PBE0-D3(BJ)": 95.4, "r²SCAN-D4": 98.3, "ωB97M(2)": 97.2, "CCSD(T)": 101.9}, "agreement": "The 5 values agree on its sign. They span 8 kJ/mol, or 8% of ωB97M-V's.", "its_parts_kJ_per_mol": {"ωB97M-V electronic energy": 101.4, "spin–orbit shift": 0.0, "PBE0-D3(BJ) zero-point energy": -8.2, "heating to 298 K": 0.9}, "PBE0-D3(BJ)_entropy_at_298_K_J_per_mol_K": 122, "ωB97M-V_Gibbs_energy_at_1_bar_kJ_per_mol": {"298 K": 58, "500 K": 31, "700 K": 5}, "D3(BJ)_dispersion's_part_of_PBE0's_value_kJ_per_mol": 10.3}, "the_broken_bond_in_PBE0-D3(BJ)": {"ligand": "NH2Me", "distances_Å": {"Zn–N": 2.1}, "bond_order": 0.2, "relaxed_force_constant_N_per_m": 89, "ligand's_intrinsic_charge_e": 0.09, "ligand's_Bader_charge_e": 0.14, "electronic_energy_to_part_the_unrelaxed_fragments_kJ_per_mol": 133, "their_relaxation_afterwards_kJ_per_mol": {"the rest": -29, "the ligand": -1}}, "ceilings_on_the_rate": {"method": "A rough ceiling, as no path was searched: the equilibrium constant, times the rate at which the two products would rejoin if every collision of hard spheres 5 Å across did so, and at most kT/h. A barrier to rejoining, a change of spin or the need to line up makes the real rate lower, perhaps by powers of ten. It's the forward rate alone, in the high-pressure limit, so a small molecule at a reactor's pressure can be far slower, and a surface far faster. The rates aren't checked against measurements, and an error of 10 kJ/mol changes one 8-fold at 300 °C. The methods share their entropies, whose error can be tenfold too, and isn't in the spread.", "200 °C": {"log10_of_the_rate_per_s": {"ωB97M-V": 6.0, "PBE0-D3(BJ)": 5.9, "r²SCAN-D4": 5.6, "ωB97M(2)": 5.7, "CCSD(T)": 5.2}, "spread_across_methods_in_powers_of_ten": 0.9, "in_ωB97M-V": {"set_by": "the products' parting", "ΔH_kJ_per_mol": 93, "log10_of_the_prefactor_of_exp(−ΔH/RT)_per_s": 16.3}}, "300 °C": {"log10_of_the_rate_per_s": {"ωB97M-V": 7.8, "PBE0-D3(BJ)": 7.7, "r²SCAN-D4": 7.5, "ωB97M(2)": 7.5, "CCSD(T)": 7.1}, "spread_across_methods_in_powers_of_ten": 0.7, "in_ωB97M-V": {"set_by": "the products' parting", "ΔH_kJ_per_mol": 92, "log10_of_the_prefactor_of_exp(−ΔH/RT)_per_s": 16.2}}, "400 °C": {"log10_of_the_rate_per_s": {"ωB97M-V": 9.1, "PBE0-D3(BJ)": 9.0, "r²SCAN-D4": 8.8, "ωB97M(2)": 8.9, "CCSD(T)": 8.5}, "spread_across_methods_in_powers_of_ten": 0.6, "in_ωB97M-V": {"set_by": "the products' parting", "ΔH_kJ_per_mol": 91, "log10_of_the_prefactor_of_exp(−ΔH/RT)_per_s": 16.2}}}, "species": [{"species": "ZnCl2(NH2Me)", "name": "dichloro(methylamine)zinc", "formula": "CH5Cl2NZn", "spin": "singlet", "starts_relaxed": {"by the learned potential": 40, "by DFT, until clearly higher": 2}, "in_PBE0-D3(BJ)": {"bonds_to_the_centre": [{"ligand": "Cl", "count": 2, "distances_Å": {"Zn–Cl": 2.129}, "bond_order": 0.43, "relaxed_force_constant_N_per_m": 204, "ligand's_intrinsic_charge_e": -0.73}, {"ligand": "NH2Me", "count": 1, "distances_Å": {"Zn–N": 2.1}, "bond_order": 0.2, "relaxed_force_constant_N_per_m": 89, "ligand's_intrinsic_charge_e": 0.09}], "angles_degrees": {"Cl–Zn–Cl": [147], "Cl–Zn–N": [106, 107]}, "centre's_charge_e": {"intrinsic": 1.37, "Bader": 1.13}, "dipole_moment_D": 6.33, "highest_filled_level_eV": -8.14, "orbital_gap_eV": 7.11, "zero_point_energy_kJ_per_mol": 183.4, "entropy_at_298_K_J_per_mol_K": 393, "strongest_harmonic_infrared_bands_[cm⁻¹,km/mol]": [[440, 74], [590, 38], [1020, 116], [1649, 31], [3061, 30]], "atoms_Å": "Zn 0.000 0.000 0.000; Cl -0.133 -1.591 1.409; Cl -0.966 1.656 -0.930; C 3.006 -0.148 0.175; N 1.930 -0.072 -0.825; H 2.986 0.751 0.790; H 3.992 -0.238 -0.284; H 2.823 -1.004 0.821; H 1.980 -0.873 -1.445; H 2.031 0.751 -1.409"}}, {"species": "ZnCl2", "name": "zinc dichloride", "formula": "Cl2Zn", "spin": "singlet", "starts_relaxed": {"by the learned potential": 8, "by DFT, until clearly higher": 3}, "in_PBE0-D3(BJ)": {"bonds_to_the_centre": [{"ligand": "Cl", "count": 2, "distances_Å": {"Zn–Cl": 2.066}, "bond_order": 0.51, "relaxed_force_constant_N_per_m": 273, "ligand's_intrinsic_charge_e": -0.67}], "angles_degrees": {"Cl–Zn–Cl": [180]}, "centre's_charge_e": {"intrinsic": 1.34, "Bader": 1.11}, "dipole_moment_D": 0.0, "highest_filled_level_eV": -9.17, "orbital_gap_eV": 7.49, "zero_point_energy_kJ_per_mol": 6.6, "entropy_at_298_K_J_per_mol_K": 274, "strongest_harmonic_infrared_bands_[cm⁻¹,km/mol]": [[109, 24], [519, 76]], "atoms_Å": "Zn 0.000 0.000 0.000; Cl 1.932 -0.176 0.710; Cl -1.933 0.175 -0.709"}}, {"species": "MeNH2", "name": "methylamine", "formula": "CH5N", "smiles": "CN", "spin": "singlet"}], "run_times": ["search over shapes, conformers and spins, with the learned potential OrbMol-v2, 3 runs (3 to 10 atoms): 10 to 33 s each on 4 vCPUs (Intel Xeon).", "PBE0-D3(BJ) relaxations and vibrations, in the DFT code, 3 runs (3 to 10 atoms): 18 to 170 s each on 4 vCPUs (AMD EPYC).", "single points in four functionals, with PBE0's charges and bond orders, in the DFT code, 3 runs (3 to 10 atoms): 11 to 95 s each on 4 vCPUs (AMD EPYC).", "CCSD(T) in a triple-zeta basis, and MP2 in a quadruple-zeta one, in the DFT code (10 atoms): 56 s on 16 vCPUs (AMD EPYC).", "CCSD(T) in a triple-zeta basis, and MP2 in a quadruple-zeta one, in the DFT code, 2 runs (3 to 7 atoms): 5 to 9 s each on 4 vCPUs (AMD EPYC).", "PBE0-D3(BJ) single points of the two unrelaxed fragments, in the DFT code (3 atoms): 8 s on 4 vCPUs (AMD EPYC)."]}